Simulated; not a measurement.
{"material": "amorphous SiO₂/largely crystalline HfO₂ with an oxide layer of 75% Ce and 25% Nb", "family": "dipole layers between amorphous silica and largely crystalline hafnia", "design": {"dopant": "Nb", "codopant": "Ce", "share": 75}, "added_cations_1e14_per_cm2": {"Ce": 5.44, "Nb": 1.81}, "method": "Learned potentials made this structure. NEP89 quenched the two films, and PET-MAD relaxed them, and then, with every mass set to 25 u, melted the middle of the stack at 5000 K, held it at 3200 K for 4.5 ps, cooled it to 1400 K in 9 ps and then to 100 K, and relaxed it. r²SCAN at 500 eV (PAW, Γ point, dipole correction) then relaxed it for up to 12 steps, towards 0.12 eV/Å. Atoms tagged 0 stayed where the potentials put them, and those tagged 2 moved as one body. The undoped stacks' and crystalline oxides' values were calculated beforehand in the DFT code, with the same PAW files. A threshold shift is the vacuum step of a blank, which is the same stack with a layer of HfO₂, less this stack's.", "check_against_measurements": "This method missed its check: for six elements, differences between mean shifts were 0.32 V off, where 0.25 was allowed and predicting no change gives 0.44. That supports a large change's direction, and not its size. The other quantities are unchecked. No measured shift was compared for Ce. No measured shift was compared for Nb.", "limits": "There is no silicon channel, gate metal or fixed charge, and the layer was put at the interface by hand. The potentials have no explicit long-range electrostatics. PET-MAD's energies favour large dipoles more than r²SCAN's do, so it probably exaggerates differences between layers. The slab's free faces can set its gap. The melt's height is fixed by an assumed volume for each oxide, which the added thickness mostly repeats.", "note": "This is one small glass. Its step scatters from glass to glass by 0.6 to 1.2 V, depending on the layer, so only the mean of many is a prediction. A state's shares are as the DFT code divides it among the atoms, and another division would give other shares.", "zero_of_the_shifts": "The blank only adds HfO₂ to HfO₂, which should shift nothing, yet its vacuum step lies 0.26 ± 0.05 V from that of the stack with no layer, for an unknown cause. So the zero of these shifts is unsure by about that much, and those from the blank were mostly more negative than the measured ones.", "threshold_shift_of_all_cells_V": {"mean": -0.548, "standard_error": 0.058, "cells": 121, "mean_from_the_stack_with_no_layer": -0.285}, "r2SCAN": {"vacuum_step_hafnia_less_silica_eV": -0.625, "slab_gap_eV": 1.13, "highest_filled_state_shares": {"Si": 0.0, "O": 0.95, "Hf": 0.04, "Nb": 0.0, "Ce": 0.01}, "lowest_empty_state_shares": {"Si": 0.0, "O": 0.03, "Hf": 0.0, "Nb": 0.0, "Ce": 0.97}, "threshold_shift_V": -0.641, "largest_force_left_eV_per_angstrom": 0.11, "dopants": {"Ce": {"effective_coordination_number": 5.28, "oxygen_bond_angstrom": 2.244, "share_of_its_oxygens_on_Si": 0.32, "share_of_its_oxygens_on_Hf": 0.61}, "Nb": {"effective_coordination_number": 4.89, "oxygen_bond_angstrom": 1.93, "share_of_its_oxygens_on_Si": 0.3, "share_of_its_oxygens_on_Hf": 0.3}}, "Si_O_Si_bridges": 39, "oxygens_on_one_Si": 18, "O_O_bonds": 0}, "structure_from_the_learned_potentials": {"cell_angstrom": [10.5, 10.5, 30.0], "elements": "Si O Si O O O O O O Si O O Si O O O Si O O O Si O O O Si O O O O O Si O Si Si Si Si Si Si O O O O O Si Si O O O Si O O Si O Si Si O O Si O Si O O O O Si O O O O O Si O O O O Hf O O O O Hf O O Hf O Hf Hf O O O O O Hf O Hf O Hf O Hf Hf Hf O Hf O Hf O Hf O Hf O O Hf O O Hf O Hf O O O O O O Hf Hf Hf Hf O O O O Hf O O O O O O O O O Hf O O O Nb O O O O Ce O O O O O Ce O Ce O O Nb Ce O O Ce Ce O O", "tags": "1101011001111011100000001111101011110001110010010010100110011011100100011222211212221212111121121112121222112221121122111211122112222222111122121111111111111111111111111", "positions_angstrom": [[10.046, 5.161, 15.153], [5.046, 8.203, 13.983], [9.562, 9.841, 6.697], [5.231, 9.216, 9.229], [8.583, 8.67, 6.089], [1.733, 4.313, 12.283], [5.072, 1.38, 12.041], [3.155, 3.699, 8.253], [9.185, 4.072, 5.993], [3.251, 4.717, 12.858], [9.071, 6.712, 11.369], [0.549, 6.908, 20.921], [6.451, 8.278, 9.701], [2.905, 9.26, 7.985], [3.385, 9.878, 12.626], [6.183, 3.168, 10.474], [3.63, 9.375, 9.423], [1.441, 1.63, 7.688], [7.373, 2.01, 6.172], [2.531, 6.176, 7.702], [7.741, 3.559, 6.624], [5.068, 5.57, 7.982], [2.299, 7.861, 5.762], [6.284, 1.317, 8.444], [4.872, 0.99, 16.334], [1.381, 3.012, 9.988], [7.551, 8.931, 10.684], [3.497, 5.587, 10.069], [6.813, 6.37, 14.931], [8.574, 0.166, 7.714], [6.586, 7.89, 14.344], [7.752, 3.458, 8.279], [3.612, 0.693, 11.767], [7.145, 2.407, 9.413], [5.566, 2.932, 11.987], [8.927, 2.26, 11.841], [7.122, 0.737, 7.187], [2.515, 6.272, 6.085], [0.587, 4.054, 7.708], [3.18, 8.125, 10.429], [8.293, 1.741, 10.394], [4.296, 3.917, 11.95], [2.121, 0.061, 5.784], [1.067, 1.28, 6.119], [4.055, 6.83, 10.926], [4.037, 5.784, 5.608], [10.129, 0.573, 5.785], [7.411, 7.718, 12.927], [3.575, 5.255, 8.537], [0.416, 9.106, 7.209], [6.479, 3.474, 13.224], [7.108, 8.424, 6.788], [1.926, 7.917, 13.934], [5.492, 5.781, 6.422], [1.964, 9.177, 6.659], [9.153, 0.971, 15.951], [4.245, 0.372, 14.965], [1.657, 3.068, 8.424], [7.347, 8.009, 8.348], [1.398, 2.839, 11.584], [5.648, 7.094, 10.595], [6.373, 9.893, 6.629], [3.516, 6.323, 12.397], [3.403, 4.396, 14.408], [8.488, 8.187, 11.774], [0.985, 2.749, 5.41], [1.237, 5.369, 5.537], [0.033, 2.096, 11.96], [6.233, 7.219, 6.156], [6.572, 4.59, 6.096], [0.334, 4.105, 6.107], [6.519, 0.995, 16.149], [3.894, 4.444, 20.318], [2.338, 8.26, 22.769], [0.574, 3.327, 24.585], [4.086, 7.147, 23.056], [5.832, 5.74, 22.57], [4.292, 2.491, 16.676], [4.147, 1.685, 20.914], [7.591, 0.52, 24.521], [4.153, 2.963, 18.963], [4.082, 3.331, 24.583], [0.581, 0.518, 24.527], [4.08, 1.896, 23.058], [7.246, 9.14, 15.078], [0.586, 7.144, 23.063], [7.554, 3.005, 19.122], [7.578, 3.33, 24.58], [0.953, 4.55, 15.499], [7.561, 3.468, 16.825], [1.171, 2.061, 16.57], [7.545, 4.377, 20.645], [9.329, 4.48, 24.158], [5.893, 4.323, 18.714], [5.732, 5.556, 20.422], [2.325, 0.484, 22.573], [9.358, 5.505, 20.467], [2.312, 7.195, 18.829], [2.542, 3.505, 16.039], [2.328, 4.479, 24.158], [2.318, 0.411, 20.486], [5.83, 3.011, 22.763], [7.502, 8.174, 19.433], [4.079, 5.771, 24.524], [0.576, 1.893, 23.056], [4.093, 8.579, 24.584], [7.949, 9.8, 16.781], [7.535, 6.847, 20.989], [5.831, 4.481, 24.152], [7.586, 8.58, 24.582], [5.837, 8.264, 22.761], [5.846, 0.346, 20.388], [3.559, 8.346, 16.179], [9.329, 5.74, 22.577], [2.36, 5.911, 20.431], [7.536, 7.859, 17.278], [9.339, 9.732, 24.154], [9.34, 8.261, 22.769], [5.863, 1.795, 18.965], [9.918, 9.143, 16.482], [6.307, 9.664, 18.64], [0.591, 8.576, 24.59], [2.432, 1.788, 19.053], [7.902, 2.264, 15.115], [9.304, 0.332, 20.432], [7.582, 1.896, 23.052], [5.839, 9.729, 24.153], [3.982, 9.728, 20.155], [1.636, 10.298, 14.853], [5.834, 0.487, 22.57], [7.577, 5.772, 24.53], [7.586, 7.147, 23.057], [4.083, 0.52, 24.526], [2.328, 3.008, 22.773], [9.335, 0.486, 22.566], [2.323, 5.735, 22.574], [9.23, 1.672, 18.868], [0.65, 9.701, 20.277], [4.097, 6.876, 20.984], [7.594, 1.677, 20.859], [0.58, 5.768, 24.535], [2.338, 9.729, 24.158], [2.626, 4.123, 17.903], [9.328, 3.014, 22.764], [8.987, 9.556, 18.782], [3.445, 9.159, 14.483], [9.824, 8.936, 12.267], [0.782, 4.497, 20.296], [7.548, 9.65, 20.863], [8.774, 3.898, 11.72], [7.909, 5.287, 12.9], [5.857, 6.947, 18.947], [4.271, 0.067, 17.502], [9.469, 5.972, 16.412], [10.0, 6.112, 13.817], [1.549, 9.93, 17.717], [0.561, 2.973, 18.811], [0.525, 1.661, 20.902], [0.764, 7.322, 12.477], [8.921, 4.043, 14.647], [2.54, 1.846, 12.109], [0.613, 0.18, 16.249], [7.485, 5.695, 17.065], [8.32, 1.642, 13.2], [9.133, 6.881, 19.025], [4.173, 8.601, 18.232], [0.365, 8.245, 18.564], [3.38, 0.272, 10.186], [9.211, 4.276, 18.773]]}, "structure_after_r2SCAN": {"cell_angstrom": [10.5, 10.5, 30.0], "elements": "Si O Si O O O O O O Si O O Si O O O Si O O O Si O O O Si O O O O O Si O Si Si Si Si Si Si O O O O O Si Si O O O Si O O Si O Si Si O O Si O Si O O O O Si O O O O O Si O O O O Hf O O O O Hf O O Hf O Hf Hf O O O O O Hf O Hf O Hf O Hf Hf Hf O Hf O Hf O Hf O Hf O O Hf O O Hf O Hf O O O O O O Hf Hf Hf Hf O O O O Hf O O O O O O O O O Hf O O O Nb O O O O Ce O O O O O Ce O Ce O O Nb Ce O O Ce Ce O O", "tags": "1101011001111011100000001111101011110001110010010010100110011011100100011222211212221212111121121112121222112221121122111211122112222222111122121111111111111111111111111", "positions_angstrom": [[9.901, 5.492, 15.07], [5.017, 8.455, 13.974], [9.562, 9.841, 6.697], [5.21, 9.291, 9.165], [8.583, 8.67, 6.089], [1.657, 4.426, 12.228], [4.998, 1.505, 12.006], [3.155, 3.699, 8.253], [9.185, 4.072, 5.993], [3.174, 4.854, 12.772], [9.042, 6.956, 11.242], [0.168, 7.431, 20.778], [6.422, 8.364, 9.656], [2.905, 9.26, 7.985], [3.277, 9.975, 12.554], [6.106, 3.242, 10.405], [3.623, 9.471, 9.403], [1.441, 1.63, 7.688], [7.373, 2.01, 6.172], [2.531, 6.176, 7.702], [7.741, 3.559, 6.624], [5.068, 5.57, 7.982], [2.299, 7.861, 5.762], [6.284, 1.317, 8.444], [4.72, 1.272, 16.282], [1.324, 3.035, 9.975], [7.484, 9.146, 10.588], [3.473, 5.68, 10.043], [6.802, 6.657, 14.837], [8.574, 0.166, 7.714], [6.577, 8.151, 14.202], [7.752, 3.458, 8.279], [3.543, 0.804, 11.726], [7.099, 2.44, 9.402], [5.478, 3.062, 11.92], [8.838, 2.421, 11.828], [7.122, 0.737, 7.187], [2.515, 6.272, 6.085], [0.587, 4.054, 7.708], [3.165, 8.233, 10.407], [8.235, 1.814, 10.409], [4.18, 4.004, 11.862], [2.121, 0.061, 5.784], [1.067, 1.28, 6.119], [4.026, 6.934, 10.882], [4.037, 5.784, 5.608], [10.129, 0.573, 5.785], [7.294, 7.864, 12.743], [3.575, 5.255, 8.537], [0.416, 9.106, 7.209], [6.372, 3.712, 13.126], [7.108, 8.424, 6.788], [1.858, 8.117, 13.893], [5.492, 5.781, 6.422], [1.964, 9.177, 6.659], [9.062, 1.363, 15.844], [4.23, 0.595, 14.863], [1.657, 3.068, 8.424], [7.347, 8.009, 8.348], [1.325, 2.936, 11.576], [5.625, 7.181, 10.552], [6.373, 9.893, 6.629], [3.485, 6.453, 12.352], [3.335, 4.608, 14.325], [8.42, 8.402, 11.672], [0.985, 2.749, 5.41], [1.237, 5.369, 5.537], [-0.061, 2.26, 12.0], [6.233, 7.219, 6.156], [6.572, 4.59, 6.096], [0.334, 4.105, 6.107], [6.39, 1.254, 16.122], [3.535, 4.934, 20.228], [1.957, 8.816, 22.659], [0.194, 3.882, 24.474], [3.706, 7.702, 22.946], [5.452, 6.296, 22.46], [4.106, 2.773, 16.544], [3.771, 2.222, 20.794], [7.21, 1.075, 24.411], [3.835, 3.399, 18.907], [3.702, 3.886, 24.472], [0.201, 1.073, 24.417], [3.7, 2.451, 22.948], [7.366, 9.427, 14.746], [0.206, 7.699, 22.952], [7.187, 3.428, 19.052], [7.198, 3.885, 24.47], [0.824, 4.918, 15.406], [7.281, 3.864, 16.698], [1.02, 2.407, 16.426], [7.19, 4.876, 20.547], [8.948, 5.035, 24.047], [5.54, 4.69, 18.652], [5.383, 6.01, 20.326], [1.944, 1.039, 22.462], [8.99, 5.989, 20.366], [1.924, 7.595, 18.724], [2.398, 3.835, 15.953], [1.948, 5.034, 24.048], [1.898, 0.923, 20.388], [5.45, 3.567, 22.652], [7.144, 8.659, 19.326], [3.699, 6.326, 24.414], [0.196, 2.449, 22.945], [3.712, 9.134, 24.474], [7.907, 10.122, 16.494], [7.181, 7.362, 20.881], [5.451, 5.036, 24.042], [7.206, 9.135, 24.472], [5.457, 8.819, 22.651], [5.424, 0.795, 20.354], [3.406, 8.574, 16.134], [8.949, 6.295, 22.467], [2.013, 6.369, 20.356], [7.143, 8.372, 17.136], [8.959, 10.287, 24.043], [8.96, 8.817, 22.659], [5.524, 2.156, 18.859], [9.834, 9.473, 16.378], [5.694, 9.938, 18.86], [0.211, 9.132, 24.48], [2.053, 2.281, 18.946], [7.732, 2.615, 15.072], [8.912, 0.83, 20.326], [7.201, 2.451, 22.941], [5.459, 10.284, 24.042], [3.495, 10.235, 20.149], [1.626, 10.545, 14.861], [5.454, 1.042, 22.46], [7.197, 6.327, 24.419], [7.206, 7.702, 22.947], [3.703, 1.075, 24.416], [1.947, 3.563, 22.662], [8.955, 1.042, 22.456], [1.942, 6.291, 22.464], [8.88, 2.144, 18.745], [0.221, 10.213, 20.213], [3.744, 7.407, 20.819], [7.223, 2.191, 20.766], [0.2, 6.324, 24.424], [1.958, 10.284, 24.048], [2.436, 4.537, 17.767], [8.948, 3.569, 22.654], [8.597, 10.03, 18.608], [3.407, 9.398, 14.478], [9.703, 9.194, 12.231], [0.418, 5.01, 20.134], [7.247, 10.154, 20.767], [8.688, 4.055, 11.608], [7.866, 5.497, 12.753], [5.59, 7.29, 18.79], [4.004, 0.368, 17.386], [9.285, 6.306, 16.309], [9.877, 6.407, 13.706], [1.329, 10.361, 17.758], [0.193, 3.446, 18.675], [0.13, 2.217, 20.772], [0.702, 7.652, 12.436], [8.827, 4.326, 14.559], [2.446, 1.922, 12.098], [0.542, 0.539, 16.179], [7.291, 6.116, 17.015], [8.169, 1.886, 13.184], [8.754, 7.309, 18.868], [3.819, 8.943, 18.287], [0.03, 8.692, 18.564], [3.359, 0.383, 10.133], [8.818, 4.736, 18.677]]}, "run_times": ["melt and quench of 2 cells with the learned potential PET-MAD, 64 runs (169 atoms): 2,095 to 5,695 s each on 4 vCPUs (AMD EPYC, Intel Xeon).", "r²SCAN relaxation, 127 runs (169 atoms): 546 to 6,864 s each on 16 vCPUs (AMD EPYC, Intel Xeon).", "HSE06 single point, 4 runs (169 atoms): 672 to 1,962 s each on 16 vCPUs (AMD EPYC, Intel Xeon).", "r²SCAN relaxation, with no result as it passed its time limit: 21,604 s on 16 vCPUs (Intel Xeon)."]}